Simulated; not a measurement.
{"formula": "SrBi5O9", "space_group": "P1", "property": "magnetic ground state among collinear orders", "method": {"name": "r²SCAN+rVV10", "program": "dft", "known_error": "On insulators without a U in our tests, it told rightly whether a magnet has a net moment or is an antiferromagnet in 124 of 135, missed measured ordered moments by 0.4 μB on average, and gave an order to 9 of 22 that really have none. Its competing phases and elements may have used one too. Put on one zero, their energies agreed within 0.13 meV per atom in nine of ten, but about one magnetic run in fifty ended in another state."}, "notes": ["The moments are spins alone, and a site's is that within a sphere whose radius is about 0.4 of its atom's shortest bond.", "A label such as Bi5 counts that element's sites, in the structure's order.", "The values with spin–orbit coupling rest on a further run, with no atom moved and the spins started along c. All the others leave it out.", "The ground state's band edges weren't searched for again with spin–orbit coupling, so its gap with that may be too wide. The ground state's two gaps alone don't show whether spin–orbit coupling has inverted the bands.", "Where the moments lie on non-metals, the gap in r²SCAN+rVV10 can be far narrower than a hybrid functional's."], "caution": "Some of these results are doubtful; see the notes after them.", "structure": {"cell": {"a": 4.06, "b": 6.722, "c": 9.657, "alpha": 81.25, "beta": 77.74, "gamma": 89.13}, "sites": [["Sr", "1a", 0, 0, 0], ["Bi", "1a", 0.1295, 0.4011, 0.653], ["Bi", "1a", 0.3332, 0.1252, 0.33], ["Bi", "1a", 0.5155, 0.4981, 0.9953], ["Bi", "1a", 0.6625, 0.9061, 0.6658], ["Bi", "1a", 0.8094, 0.5855, 0.314], ["O", "1a", -0.0066, 0.3629, 0.8713], ["O", "1a", 0.1844, 0.0665, 0.6827], ["O", "1a", 0.3303, 0.4829, 0.2716], ["O", "1a", 0.4497, 0.1697, 0.1063], ["O", "1a", 0.567, 0.8559, 0.8843], ["O", "1a", 0.5863, 0.5739, 0.6597], ["O", "1a", 0.7641, 0.2659, 0.41], ["O", "1a", 0.8367, 0.9106, 0.2909], ["O", "1a", 0.9124, 0.613, 0.09]], "relaxed_in": "r²SCAN+rVV10", "starting_structure": "a calculated one from the Alexandria database"}, "values": {"magnetic_order": "antiferromagnetic", "kind_of_order_is_decided_in_this_method": false, "net_moment_μB_per_formula_unit": 0.0, "site_moments_μB": {"Bi5": [0.07, -0.07], "O3": [0.12, -0.12], "O7": [0.22, -0.22], "O8": [0.33, -0.33]}, "with_spin_orbit": {"sizes_of_spin_moments_μB": {"O": {"from": 0.0, "to": 0.34}}}, "without_it_on_the_same_k_points": {"sizes_of_spin_moments_μB": {"O": {"from": 0.0, "to": 0.33}}}, "list_of_orders": [{"order": "the ground state's order (spins opposed in all of the O7–O8 pairs at 2.80 Å, none of the O7–O7 pairs at 4.06 Å and none of the O7–O8 pairs at 8.50 Å)", "energy_meV_per_magnetic_atom": -0.7}, {"order": "spins opposed in all of the O7–O8 pairs at 2.80 Å, none of the O7–O7 pairs at 4.06 Å and all of the O7–O8 pairs at 8.50 Å", "energy_meV_per_magnetic_atom": -0.7}, {"order": "spins opposed in none of the O7–O8 pairs at 2.80 Å, none of the O7–O7 pairs at 4.06 Å and all of the O7–O8 pairs at 8.50 Å", "energy_meV_per_magnetic_atom": 0.0}, {"order": "parallel spins", "energy_meV_per_magnetic_atom": 0}]}, "ground_state": {"method": "r²SCAN+rVV10", "program": "dft", "energy_above_hull_meV_per_atom": 95}, "notes_on_the_results": {"notes": ["By their coarse meshes of k-points, the list's energies can be several meV off.", "Learned potentials relaxed some other structures of this formula and put them higher, and DFT didn't calculate them, so one may still be lower.", "The magnetic order is undecided, since the lowest states are too close to rank with confidence. One of them has a net moment of 1.0 μB per formula unit, and the values are for another. Spins are opposed in all of the O7–O8 pairs at 2.79 Å. The spins form (011) layers 2.8 to 3.1 Å apart, two up and two down.", "This is the lowest state found from 16 collinear starts. The list's distances and energies, per magnetic atom, are from rougher runs with fewer k-points, on the structure relaxed from parallel spins. With the two compared states relaxed and with the full k-points, this state lies 1.0 meV per magnetic atom below parallel spins. The gap depends on the order: in r²SCAN+rVV10 and on the same k-points, another state, with a net moment of 1.0 μB per formula unit, has a gap that is 0.34 eV narrower. The list leaves out further states, from +3.9 up. The atoms that count as magnetic here are 2/9 of the O."]}}